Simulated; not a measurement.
{"formula": "Ca5InGa4", "space_group": "P4/mmm", "property": "Bader charges", "method": {"name": "r²SCAN, with Bader's analysis of the density", "program": "our DFT code", "known_error": "In our tests on over 100 crystals, our DFT code's and VASP's mean charges of an element differed by 0.01 e in the median, and by about 0.3 e at most, in perchlorates, where our DFT code's match a calculation with all the electrons."}, "notes": ["A Bader charge is not an oxidation state: in a salt it's usually smaller, and in an alloy it also counts how the atoms share the space.", "Our own script averages the atoms' charges, and gives any maximum of the density on a bond between two like atoms of a non-metal or metalloid to those atoms.", "Electrons between the atoms, as in an electride, count as an atom's unless the density has a maximum there."], "structure": {"cell": {"a": 3.676, "c": 18.559}, "sites": [["Ca", "1a", 0, 0, 0], ["Ca", "2g", 0, 0, 0.1954], ["Ca", "2g", 0, 0, 0.3893], ["In", "1d", 0.5, 0.5, 0.5], ["Ga", "2h", 0.5, 0.5, 0.0986], ["Ga", "2h", 0.5, 0.5, 0.2919]], "relaxed_in": "r²SCAN", "starting_structure": "a calculated one from the Alexandria database"}, "values": {"mean_charges_e": {"Ca": 1.3, "In": -1.22, "Ga": -1.32}, "mean_basin_volumes_Å3": {"Ca": 15.0, "In": 39.3, "Ga": 34.2}}, "ground_state": {"method": "r²SCAN", "program": "our DFT code", "energy_above_hull_meV_per_atom": 48, "magnetic_order": "none"}, "run_times": {"this_property": ["Our DFT code, r²SCAN single point with Bader charges (10 atoms, 392 k-points): 29 s on 4 vCPUs (AMD EPYC)."]}}